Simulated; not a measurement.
{"formula": "Mg(HSeO3)2", "space_group": "P2_1/c", "property": "effective masses", "method": {"name": "r²SCAN without spin–orbit coupling or phonons, as the bare bands' conductivity masses, averaged over each edge's carriers at 300 K", "program": "The DFT code and BoltzTraP2 26.3.1", "known_error": "We have no test on bands as narrow as its holes', whose masses depend strongly on the functional, and whose real carriers often hop as small polarons, while in our tests the electrons' masses of 12 semiconductors were 8% off HSE06's."}, "notes": ["A carrier's mass is the harmonic mean over directions.", "The distance to the next band is the least at one k-point, among the states within 0.1 eV of the edge.", "Coordinates of k are in the reciprocal axes of the conventional cell.", "The remaining notes are on the crystal's structure and ground state.", "The gap in r²SCAN is typically 20 to 30% too narrow, by our tests."], "structure": {"cell": {"a": 5.575, "b": 5.26, "c": 10.551, "beta": 120.91}, "sites": [["Mg", "2a", 0, 0, 0], ["H", "4e", 0.2965, 0.0394, 0.5273], ["Se", "4e", 0.3226, 0.6825, 0.3349], ["O", "4e", 0.1747, 0.5751, 0.7203], ["O", "4e", 0.2572, 0.7474, 0.4714], ["O", "4e", 0.314, 0.2166, 0.5675]], "relaxed_in": "r²SCAN", "starting_structure": "a measured one from the Crystallography Open Database"}, "values": {"electron_mass_mₑ": 2.0, "electron_masses_by_direction_mₑ": {"at 7° from the normal to the bc plane": 1.3, "along b": 2.2, "at 7° from c": 3.4}, "electron_density_of_states_mass_mₑ": 2.0, "effective_density_of_conduction_states_at_300_K_per_cm3": 7.2e+19, "conduction_bottom_at": "zone-boundary point k = (0.5, 0, 0)", "distance_to_the_next_conduction_band_eV": 0.14, "hole_mass_mₑ": 8.2, "hole_masses_by_direction_mₑ": {"along b": 4.6, "at 12° from the normal to the bc plane": 9.1, "at 12° from c": 26}, "hole_density_of_states_mass_mₑ": 13, "effective_density_of_valence_states_at_300_K_per_cm3": 1.1e+21, "valence_top_at": "zone-boundary point k = (0.5, 0.5, 0)", "distance_to_the_next_valence_band_eV": 0.0}, "ground_state": {"method": "r²SCAN", "program": "dft", "energy_above_hull_meV_per_atom": 0, "magnetic_order": "none"}, "notes_on_the_results": {"notes": ["Two bands meet at the valence top."]}, "run_times": {"this_property": ["r²SCAN single point with band energies, 5 runs (22 atoms, 36 k-points): from 9 s (bands at 261 k-points) to 21 s (bands at 320 k-points) on 16 vCPUs (AMD EPYC), summing to 69 s.", "r²SCAN single point with band energies, 2 runs (22 atoms, 36 k-points): 11 s (bands at 1 k-point) and 13 s (bands at 21 k-points) on 4 vCPUs (AMD EPYC).", "BoltzTraP2, band interpolation and Boltzmann transport (22 atoms, 7 bands, 597 irreducible k-points): 25 s on 4 vCPUs (AMD EPYC).", "Together these used 22 vCPU-minutes."]}}